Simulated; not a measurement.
{"formula": "C22H12S2", "space_group": "P2_1", "property": "Bader charges", "method": {"name": "r²SCAN+rVV10, with Bader's analysis of the density", "program": "our DFT code", "known_error": "In our tests on over 100 crystals, our DFT code's and VASP's mean charges of an element differed by 0.01 e in the median, and by about 0.3 e at most, in perchlorates, where our DFT code's match a calculation with all the electrons."}, "notes": ["Sites are numbered by element in the order of the structure's list, and are given only where an element's atoms differ by 0.05 e or more.", "A Bader charge is not an oxidation state: in a salt it's usually smaller, and in an alloy it also counts how the atoms share the space.", "Our own script averages the atoms' charges, and gives any maximum of the density on a bond between two like atoms of a non-metal or metalloid to those atoms."], "caution": "The crystal's structure or ground state is in some doubt; see the notes after the results.", "values": {"mean_charges_e": {"C": -0.06, "H": 0.06, "S": 0.26}, "charges_of_unlike_sites_e": {"C1": -0.02, "C2": -0.02, "C3": -0.05, "C4": -0.05, "C5": -0.05, "C6": 0.0, "C7": 0.02, "C8": -0.18, "C9": -0.21, "C10": -0.02, "C11": -0.05, "C12": -0.05, "C13": -0.04, "C14": -0.01, "C15": -0.04, "C16": -0.21, "C17": -0.19, "C18": 0.01, "C19": 0.0, "C20": -0.02, "C21": -0.05, "C22": -0.01}, "mean_basin_volumes_Å3": {"C": 10.8, "H": 6.5, "S": 23.7}}, "structure": {"cell": {"a": 6.15, "b": 7.421, "c": 16.054, "beta": 92.18}, "sites": [["C", "2a", 0.0047, 0, 0.3679], ["C", "2a", 0.0329, 0.0259, 0.2821], ["C", "2a", 0.0853, 0.0943, 0.1117], ["C", "2a", 0.1059, 0.5103, 0.8612], ["C", "2a", 0.1311, 0.4772, 0.7781], ["C", "2a", 0.1529, 0.9872, 0.7506], ["C", "2a", 0.1652, 0.0543, 0.4252], ["C", "2a", 0.1696, 0.0568, 0.5139], ["C", "2a", 0.1788, 0.0244, 0.6677], ["C", "2a", 0.2296, 0.1073, 0.2542], ["C", "2a", 0.2496, 0.1405, 0.1679], ["C", "2a", 0.3043, 0.993, 0.8949], ["C", "2a", 0.3176, 0.6609, 0.1585], ["C", "2a", 0.3221, 0.0303, 0.8089], ["C", "2a", 0.3412, 0.6239, 0.0757], ["C", "2a", 0.3645, 0.1277, 0.3961], ["C", "2a", 0.3612, 0.1202, 0.5503], ["C", "2a", 0.3747, 0.1049, 0.6389], ["C", "2a", 0.396, 0.1556, 0.3129], ["C", "2a", 0.4601, 0.6506, 0.304], ["C", "2a", 0.4689, 0.0379, 0.9512], ["C", "2a", 0.4828, 0.6146, 0.2187], ["H", "2a", 0.0059, 0.9238, 0.7718], ["H", "2a", 0.1035, 0.1217, 0.046], ["H", "2a", 0.146, 0.4419, 0.6114], ["H", "2a", 0.1572, 0.9277, 0.9151], ["H", "2a", 0.1719, 0.727, 0.1793], ["H", "2a", 0.2326, 0.4705, 0.9063], ["H", "2a", 0.2143, 0.6623, 0.0305], ["H", "2a", 0.278, 0.4136, 0.7571], ["H", "2a", 0.3124, 0.7142, 0.3245], ["H", "2a", 0.3967, 0.205, 0.1473], ["H", "2a", 0.4525, 0.0077, 0.0168], ["H", "2a", 0.4554, 0.7163, 0.7084], ["S", "2a", 0.0104, 0.4795, 0.4137], ["S", "2a", 0.4519, 0.6833, 0.5223]], "relaxed_in": "r²SCAN+rVV10", "starting_structure": "a measured one from the Crystallography Open Database"}, "ground_state": {"method": "r²SCAN+rVV10", "program": "our DFT code", "energy_above_hull_meV_per_atom": 156, "magnetic_order": "none"}, "notes_on_the_results": {"notes": ["The remaining notes are on the crystal's structure and ground state.", "In our tests on crystals of molecules, so narrow a gap in r²SCAN+rVV10 was typically 25 to 40% narrower than HSE06's, which may itself be too narrow."]}, "run_times": {"this_property": ["Our DFT code, r²SCAN+rVV10 single point with Bader charges (72 atoms, 60 k-points): 77 s on 16 vCPUs (Intel Xeon)."]}}